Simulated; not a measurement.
{"formula": "Ti3GaO", "space_group": "Cmcm", "property": "electric field gradients and quadrupole couplings", "method": {"name": "r²SCAN", "program": "dft", "known_error": "In our tests on 74 crystals, 83 quadrupole couplings of various elements lay typically 10% from the measured ones, and within 25% four times in five, though small ones can be far off."}, "notes": ["The gradients are for atoms at rest. Vzz is the tensor's principal value of largest size. A coupling is the size of eQVzz/h, for the isotope's tabulated quadrupole moment Q (Stone, IAEA, INDC(NDS)-0833, 2021). A site's number counts its element's sites in the structure's order."], "caution": "Some of these results are doubtful; see the notes after them.", "structure": {"cell": {"a": 3.108, "b": 10.509, "c": 8.219}, "sites": [["Ti", "4c", 0, 0.0429, 0.25], ["Ti", "8f", 0, 0.3696, 0.0422], ["Ga", "4c", 0, 0.7457, 0.25], ["O", "4a", 0, 0, 0]], "relaxed_in": "r²SCAN", "starting_structure": "a calculated one, made by putting other elements into a structure from the Materials Project or the Crystallography Open Database and relaxing it with the learned potential PET-OMat"}, "values": {"sites": {"Ti1": {"Vzz_1e21_V_per_m2": -4.67, "asymmetry": 0.51, "isotope": "49Ti", "quadrupole_coupling_size_MHz": 27.9, "highest_NQR_line_MHz": 5.82}, "Ti2": {"Vzz_1e21_V_per_m2": -0.91, "asymmetry": 0.75, "isotope": "49Ti", "quadrupole_coupling_size_MHz": 5.42, "highest_NQR_line_MHz": 1.09}, "Ga": {"Vzz_1e21_V_per_m2": 7.8, "asymmetry": 0.48, "Vzz_axis": "along a", "isotope": "69Ga", "quadrupole_coupling_size_MHz": 32.3, "highest_NQR_line_MHz": 16.7}, "O": {"Vzz_1e21_V_per_m2": 1.33, "asymmetry": 0.89, "isotope": "17O", "quadrupole_coupling_size_MHz": 0.821, "highest_NQR_line_MHz": 0.221}}}, "ground_state": {"method": "r²SCAN", "program": "dft", "energy_above_hull_meV_per_atom": 0, "magnetic_order": "none"}, "notes_on_the_results": {"notes": ["By Löwdin's projections, Ga's p orbital along the axis of Vzz holds 0.79 electrons, and the two across it 1.01 each on average. These counts move charge from anions to cations, so they compare only between sites with like neighbours, and to about 0.03 electron. In our tests such counts followed large changes of a gradient, but not always those of about 10%.", "At Ti1, Ti2 and O, a coarser mesh of k-points may change the gradient by up to a quarter, or by 0.04 × 10²¹ V/m² where it is small.", "Where the asymmetry is near 1, Vzz's sign and axis say little."]}, "run_times": {"this_property": ["r²SCAN single point with electric field gradients, 2 runs (10 atoms): 9 s (1,500 k-points) and 24 s (3,024 k-points) on 16 vCPUs (AMD EPYC).", "r²SCAN single point (10 atoms, 648 k-points): 31 s on 4 vCPUs (AMD EPYC).", "Together these used 11 vCPU-minutes."]}}